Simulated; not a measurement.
{"formula": "ScS", "space_group": "Fm-3m", "property": "barrier to an atom's migration", "of": {"atom": "S", "mechanism": "vacancy", "path": "the easiest"}, "method": {"name": "r²SCAN in a supercell, on paths from nudged elastic bands in the learned potential PET-MAD", "program": "The DFT code, with UPET 0.3.1 and ASE 3.30 for the paths"}, "notes": ["The barrier is the least energy, above the lowest form of one isolated vacancy, at which the hops that were found join into an endless path. The energy to make the vacancy, its binding to other defects, and zero-point motion are left out.", "The supercell has 54 atoms and repeats every 11.0 Å, with the crystal's lattice held. The vacancy is neutral, since the crystal is a metal.", "The potential's own figures and the size corrections come from structures that the learned potential PET-MAD relaxed and DFT didn't. The potential was trained on r²SCAN.", "Each energy has its own size correction, for the strain between the defect and its periodic copies, which the potential finds in a cell of 324 atoms.", "Fixed settings of the search for hops, unless a run says otherwise: BFGS relaxes the defect's forms to 0.015 eV/Å or for 150 steps, whichever comes first. Each hop is first relaxed halfway along, in up to 5 of the roomiest ways past the atoms in between. Only hops that may bear on a barrier, and a few more, get a band, by one of those ways. Another way gets one only if its middle lies below that band's top, so a lower way can be missed. A band starts with 5 to 9 images between its ends, and has springs of 1 eV/Å² and the improved tangent. FIRE moves it to 0.3 eV/Å or for 25 steps, and then, with its top image climbing and looser limits for the others, to 0.04 eV/Å or for 80 steps. A band that passes a resting place is split there. A top image that hasn't settled is then moved on its own, by BFGS. A hop is given up if its ends relax to other places, if over 0.12 eV/Å is left on its top image, or if an atom jumps over 2.2 Å between images. In a larger cell BFGS relaxes each form and saddle to 0.01 eV/Å or for 110 steps, with a saddle kept from moving along its band. Any band still running 120 minutes into the search is stopped, and so is any relaxation at 180 minutes.", "Fixed settings of DFT's correction of a hop: it takes up to 10 quasi-Newton steps, which start from the potential's force constants and move no atom over 0.2 Å. They end once the next is predicted to change the energy by under 0.02 eV, or 0.06 after the last that is allowed, and that change is added. A saddle whose first forces reach 0.15 eV/Å (rms) is also tested by a step off it, if any step is left.", "The remaining notes are on the crystal's structure and ground state.", "A real form can lie above another if it is made at high pressure or temperature. DFT can also misrank two forms, as r²SCAN puts rutile above anatase, and hcp Co above bcc."], "caution": "Some of these results are doubtful; see the notes after them.", "values": {"barrier_eV": 2.3, "path_crosses_the_crystal": "in all three directions", "hops_calculated_in_DFT": [{"between": "two S sites", "length_Å": 3.68, "direction": "along ⟨110⟩", "saddle_above_the_lowest_form_eV": 2.3}], "neighbours_of_the_moving_atom": {"at_the_limiting_saddle": "6 Sc at 2.34 to 2.64 Å and 4 S at 3.24 Å", "nearest_other_atom_there": "Sc at 4.16 Å", "nearest_Sc_there_had_they_not_moved": "1.84 to 3.20 Å", "nearest_Sc_when_it_is_on_its_lattice_site": "6 at 2.60 Å"}, "size_correction_in_the_barrier_eV": -0.08, "by_the_learned_potential_alone": {"barrier_eV": 2.57, "energies_along_the_limiting_hop_without_size_correction_eV": [0.0, 0.55, 2.04, 2.6, 2.65, 2.39, 0.67, 0.0, 0.0], "limiting_hop_bows_by_Å": 0.0}}, "structure": {"cell": {"a": 5.209}, "sites": [["Sc", "4a", 0, 0, 0], ["S", "4b", 0.5, 0.5, 0.5]], "relaxed_in": "r²SCAN", "starting_structure": "a calculated one from the Materials Project"}, "ground_state": {"method": "r²SCAN", "program": "dft", "energy_above_hull_meV_per_atom": 16, "magnetic_order": "none"}, "notes_on_the_results": {"notes": ["On the potential's vacancy and saddle, r²SCAN found forces of 0.09 eV/Å (rms). Relaxing them in r²SCAN moved atoms by up to 0.08 Å. That took 1 step for the vacancy and 1 step for the saddle.", "In the supercell the potential has 2.65 eV for the saddle that limits its own easiest path, and on the same structures, with no atom moved, a second potential, PET-OMat, has 2.06 eV.", "The search follows a limited number of forms and hops, and can miss a lower path. Of 2 candidate hops, 1 was followed to a saddle.", "The remaining notes are on the crystal's structure and ground state.", "The crystal lies 16 meV per atom above another structure of this formula, one built by analogy with a form of ScTe, in space group P6_3/mmc."]}, "run_times": {"this_property": ["The learned potential PET-MAD, relaxations and nudged elastic bands for a vacancy's hops, then single points of the smaller cell in PET-OMat (53 atoms, at least 1 path, minima and saddles relaxed again with 323 atoms): 5.0 min on 16 vCPUs (AMD EPYC).", "The learned potential PET-MAD, finite-difference Hessian to precondition DFT's steps, 2 runs (53 atoms): 38 to 42 s each on 4 vCPUs (AMD EPYC).", "r²SCAN single point, 4 runs (53 atoms, 4×4×4 k-mesh): 15 to 86 s each on 16 vCPUs (AMD EPYC), summing to 2.9 min.", "Together these used 2.2 vCPU-hours."]}}